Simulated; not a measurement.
{"formula": "Sc(IO3)3", "space_group": "R-3", "property": "electric field gradients and quadrupole couplings", "method": {"name": "r²SCAN+rVV10", "program": "dft", "known_error": "In our tests on 74 crystals, 83 quadrupole couplings of various elements lay typically 10% from the measured ones, and within 25% four times in five, though small ones can be far off."}, "notes": ["The gradients are for atoms at rest. Vzz is the tensor's principal value of largest size. A coupling is the size of eQVzz/h, for the isotope's tabulated quadrupole moment Q (Stone, IAEA, INDC(NDS)-0833, 2021). A site's number counts its element's sites in the structure's order.", "Spin–orbit coupling is left out, which can move the gradients at and beside I. In our tests it moved some heavy elements' by next to nothing, and Bi's in Bi₂Se₃ by over half.", "The remaining notes are on the crystal's structure and ground state.", "The gap in r²SCAN+rVV10 is typically 20 to 30% too narrow, by our tests."], "structure": {"cell": {"a": 9.724, "c": 13.904}, "sites": [["Sc", "6c", 0, 0, 0.1752], ["I", "18f", 0.0043, 0.296, 0.5816], ["O", "18f", 0.0247, 0.7558, 0.5456], ["O", "18f", 0.0267, 0.1835, 0.2669], ["O", "18f", 0.0363, 0.195, 0.9073]], "relaxed_in": "r²SCAN+rVV10", "starting_structure": "a measured one from the Crystallography Open Database"}, "values": {"sites": {"Sc": {"Vzz_1e21_V_per_m2": 1.38, "asymmetry": 0.0, "isotope": "45Sc", "quadrupole_coupling_size_MHz": 7.32, "highest_NQR_line_MHz": 1.57}, "I": {"Vzz_1e21_V_per_m2": -58.3, "asymmetry": 0.13, "Vzz_axis": "at 61° to its shortest bond (to O)", "isotope": "127I", "quadrupole_coupling_size_MHz": 971, "highest_NQR_line_MHz": 290}, "O1": {"Vzz_1e21_V_per_m2": 14.9, "asymmetry": 0.25, "isotope": "17O", "quadrupole_coupling_size_MHz": 9.22, "highest_NQR_line_MHz": 2.73}, "O2": {"Vzz_1e21_V_per_m2": 13.4, "asymmetry": 0.05, "isotope": "17O", "quadrupole_coupling_size_MHz": 8.28, "highest_NQR_line_MHz": 2.48}, "O3": {"Vzz_1e21_V_per_m2": 14.5, "asymmetry": 0.18, "isotope": "17O", "quadrupole_coupling_size_MHz": 8.99, "highest_NQR_line_MHz": 2.68}}}, "ground_state": {"method": "r²SCAN+rVV10", "program": "dft", "energy_above_hull_meV_per_atom": 0, "magnetic_order": "none"}, "notes_on_the_results": {"notes": ["Among the atoms of I, Vzz lies along 3 different directions.", "By Löwdin's projections, I's p orbital along the axis of Vzz holds 1.17 electrons, and the two across it 0.82 each on average. These counts move charge from anions to cations, so they compare only between sites with like neighbours, and to about 0.03 electron. In our tests such counts followed large changes of a gradient, but not always those of about 10%."]}, "run_times": {"this_property": ["r²SCAN+rVV10 single point with electric field gradients (26 atoms, 108 k-points): 20 s on 16 vCPUs (AMD EPYC).", "r²SCAN+rVV10 single point (26 atoms, 108 k-points): 16 s on 16 vCPUs (AMD EPYC).", "Together these used 9.6 vCPU-minutes."]}}